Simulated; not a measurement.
{"series": "CH3C(CH)O* → CH3CCH* + O*, on the clean faces of conductors", "what_changes": "the face", "about": "These values are gathered from the members' own records, and the series may have further members that aren't given here. A pair of members is compared in the methods that have both. The methods disagree on it if two put it in opposite orders, each by more than any stated margin, and it's otherwise too close to tell if one is within that margin. Signs are counted likewise. A percentage is null where the mean size is within the margin. Agreement between methods doesn't show that they're right.", "quantities": [{"quantity": "the reaction's energy, in eV", "methods_and_checks": ["Plane-wave PAW DFT. rev-vdW-DF2 made the structures and vibrations, from starts that learned potentials proposed, and r²SCAN+rVV10, optB88-vdW and RPBE are single points on those structures. optB88-vdW is close kin to rev-vdW-DF2, so their agreement shows little, and RPBE has no dispersion, so it binds large fragments too weakly. A star marks what is adsorbed. Each fragment is alone in its cell on a clean face, where a film that grows is crowded and rough. Energies are electronic, with no zero-point energy unless they say so. Against 9 binding energies of H, O and small molecules on Ru, Rh and Ir, derived from measurements, the mean absolute error was 0.33 eV (29% of the mean size) in rev-vdW-DF2, 0.49 (43%) in r²SCAN+rVV10, 0.33 (29%) in optB88-vdW and 0.29 (25%) in RPBE. In rev-vdW-DF2, all of them were too strong. RPBE's error is mostly that of NH₃ and two alkanes, which it binds too weakly or not at all. In rev-vdW-DF2, 7 differences between them of over 0.2 eV (0.61 on average) were 25% off, and 100% had the right sign. So rev-vdW-DF2 missed our pass mark (0.2 eV and 25%, with differences under 50% off and 85% right in sign). Trends between faces are barely tested. No measured case had a halogen, a precursor or a large ligand, or was on Mo or a compound."], "members": [{"member": "CoAl(110)", "rev-vdW-DF2": -1.07, "r²SCAN+rVV10": -1.38, "optB88-vdW": -1.11, "RPBE": -0.85}, {"member": "CoSi₂(110)", "rev-vdW-DF2": -1.07, "r²SCAN+rVV10": -1.17, "optB88-vdW": -1.11, "RPBE": -1.02}, {"member": "CoSi₂(111)", "rev-vdW-DF2": 0.14, "r²SCAN+rVV10": 0.08, "optB88-vdW": 0.09, "RPBE": 0.32}, {"member": "Ir(100)", "rev-vdW-DF2": -0.37, "r²SCAN+rVV10": -0.31, "optB88-vdW": -0.35, "RPBE": -0.37}, {"member": "Mo(110)", "rev-vdW-DF2": -2.28, "r²SCAN+rVV10": -2.43, "optB88-vdW": -2.29, "RPBE": -2.24}, {"member": "NiAl(100)", "rev-vdW-DF2": -0.8, "r²SCAN+rVV10": -0.64, "optB88-vdW": -0.94, "RPBE": -0.67}, {"member": "NiSi(111)", "rev-vdW-DF2": -0.78, "r²SCAN+rVV10": -0.9, "optB88-vdW": -0.8, "RPBE": -0.68}, {"member": "RhAl(110)", "rev-vdW-DF2": -0.58, "r²SCAN+rVV10": -0.64, "optB88-vdW": -0.6, "RPBE": -0.46}, {"member": "TiN(100)", "rev-vdW-DF2": 1.05, "r²SCAN+rVV10": 1.1, "optB88-vdW": 1.04, "RPBE": 1.08}], "agreement": {"margin": 0.05, "all methods but RPBE": {"on_each_member's_sign": {"agree": 9, "disagree": 0}, "on_each_pair's_order": {"agree": 33, "disagree": 1, "too_close_to_tell": 2}}, "all methods": {"on_each_member's_sign": {"agree": 9, "disagree": 0}, "on_each_pair's_order": {"agree": 33, "disagree": 2, "too_close_to_tell": 1}}, "r²SCAN+rVV10 against rev-vdW-DF2": {"on_each_member's_sign": {"agree": 9, "disagree": 0}, "on_each_pair's_order": {"agree": 33, "disagree": 0, "too_close_to_tell": 3}, "mean_difference": -0.0589, "mean_absolute_difference_as_percent_of_the_mean_size": 13.1, "mean_absolute_difference_in_changes_between_members_as_percent_of_their_mean_size": 15.6}, "optB88-vdW against rev-vdW-DF2": {"on_each_member's_sign": {"agree": 9, "disagree": 0}, "on_each_pair's_order": {"agree": 34, "disagree": 0, "too_close_to_tell": 2}, "mean_difference": -0.0344, "mean_absolute_difference_as_percent_of_the_mean_size": 4.3, "mean_absolute_difference_in_changes_between_members_as_percent_of_their_mean_size": 4.5}, "RPBE against rev-vdW-DF2": {"on_each_member's_sign": {"agree": 9, "disagree": 0}, "on_each_pair's_order": {"agree": 34, "disagree": 0, "too_close_to_tell": 2}, "mean_difference": 0.0967, "mean_absolute_difference_as_percent_of_the_mean_size": 10.7, "mean_absolute_difference_in_changes_between_members_as_percent_of_their_mean_size": 8.5}}}, {"quantity": "the barrier, as the rise from the reactants to the highest of them, the top and the products, in eV", "methods_and_checks": ["Plane-wave PAW DFT. rev-vdW-DF2 made the structures and vibrations, from starts that learned potentials proposed, and r²SCAN+rVV10, optB88-vdW and RPBE are single points on those structures. optB88-vdW is close kin to rev-vdW-DF2, so their agreement shows little, and RPBE has no dispersion, so it binds large fragments too weakly. A star marks what is adsorbed. Each fragment is alone in its cell on a clean face, where a film that grows is crowded and rough. Energies are electronic, with no zero-point energy unless they say so. Against 15 barriers of small molecules on Ru, Rh, Ir and NiAl, derived from measurements (three are those of functionals that match molecular beams, one of them RPBE), the mean absolute error was 0.41 eV (46% of the mean size) in rev-vdW-DF2, 0.50 (55%) in r²SCAN+rVV10, 0.35 (39%) in optB88-vdW and 0.16 (18%) in RPBE. On average rev-vdW-DF2 put the 7 from the gas 0.56 eV (77%) too low, the 5 splittings on the surface 0.29 eV (31%) too low and the 3 recombinations 0.28 eV (22%) too high. In rev-vdW-DF2, 29 differences between them of over 0.2 eV (0.87 on average) were 58% off, and 86% had the right sign. So rev-vdW-DF2 missed our pass mark (0.2 eV and 25%, with differences under 50% off and 85% right in sign). RPBE met it. Trends between faces are barely tested. No measured case had a halogen, a precursor or a large ligand, or was on Mo or a silicide."], "members": [{"member": "CoAl(110)", "rev-vdW-DF2": 0.29, "r²SCAN+rVV10": 0.1, "optB88-vdW": 0.29, "RPBE": 0.5}, {"member": "CoSi₂(110)", "rev-vdW-DF2": 0.48, "r²SCAN+rVV10": 0.48, "optB88-vdW": 0.51, "RPBE": 0.59}, {"member": "CoSi₂(111)", "rev-vdW-DF2": 1.29, "r²SCAN+rVV10": 1.22, "optB88-vdW": 1.3, "RPBE": 1.5}, {"member": "Ir(100)", "rev-vdW-DF2": 0.93, "r²SCAN+rVV10": 1.01, "optB88-vdW": 0.95, "RPBE": 0.98}, {"member": "Mo(110)", "rev-vdW-DF2": 0.11, "r²SCAN+rVV10": 0.1, "optB88-vdW": 0.11, "RPBE": 0.18}, {"member": "NiAl(100)", "note": "The top moves an atom of the slab by 0.92 Å, so it doesn't simply lie on the face as that was cut.", "rev-vdW-DF2": 0.57, "r²SCAN+rVV10": 0.79, "optB88-vdW": 0.42, "RPBE": 0.75}, {"member": "NiSi(111)", "rev-vdW-DF2": 1.05, "r²SCAN+rVV10": 1.19, "optB88-vdW": 1.04, "RPBE": 1.28}, {"member": "RhAl(110)", "rev-vdW-DF2": 0.81, "r²SCAN+rVV10": 0.91, "optB88-vdW": 0.81, "RPBE": 0.96}, {"member": "TiN(100)", "rev-vdW-DF2": 1.57, "r²SCAN+rVV10": 1.69, "optB88-vdW": 1.49, "RPBE": 1.47}], "agreement": {"margin": 0.05, "all methods but RPBE": {"on_each_member's_sign": {"agree": 9, "disagree": 0}, "on_each_pair's_order": {"agree": 33, "disagree": 1, "too_close_to_tell": 2}}, "all methods": {"on_each_member's_sign": {"agree": 9, "disagree": 0}, "on_each_pair's_order": {"agree": 31, "disagree": 1, "too_close_to_tell": 4}}, "r²SCAN+rVV10 against rev-vdW-DF2": {"on_each_member's_sign": {"agree": 9, "disagree": 0}, "on_each_pair's_order": {"agree": 34, "disagree": 0, "too_close_to_tell": 2}, "mean_difference": 0.0433, "mean_absolute_difference_as_percent_of_the_mean_size": 13.1, "mean_absolute_difference_in_changes_between_members_as_percent_of_their_mean_size": 25.4}, "optB88-vdW against rev-vdW-DF2": {"on_each_member's_sign": {"agree": 9, "disagree": 0}, "on_each_pair's_order": {"agree": 35, "disagree": 1}, "mean_difference": -0.02, "mean_absolute_difference_as_percent_of_the_mean_size": 4.2, "mean_absolute_difference_in_changes_between_members_as_percent_of_their_mean_size": 10.3}, "RPBE against rev-vdW-DF2": {"on_each_member's_sign": {"agree": 9, "disagree": 0}, "on_each_pair's_order": {"agree": 34, "disagree": 0, "too_close_to_tell": 2}, "mean_difference": 0.123, "mean_absolute_difference_as_percent_of_the_mean_size": 18.5, "mean_absolute_difference_in_changes_between_members_as_percent_of_their_mean_size": 20.8}}}]}